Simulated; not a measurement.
{"formula": "ZnSnGe2Cl8", "space_group": "P-1", "property": "spin–orbit splittings at the band edges", "method": {"name": "r²SCAN with spin–orbit coupling", "program": "dft", "known_error": "In our tests on 11 semiconductors with no atom heavier than tellurium, r²SCAN's split-off energies were typically 5% under the measured ones (in Carrier and Wei, arXiv:cond-mat/0403409), while its gaps are usually too narrow, and its spin splittings have had only one test against measurement (Sakano et al., arXiv:1205.3005)."}, "notes": ["The bands, and so the gap, were made self-consistent with spin–orbit coupling, with no atom moved.", "The crystal has an inversion, which with time reversal keeps every level twofold, so no band's spins are split.", "Coordinates of k are in the reciprocal axes of the conventional cell.", "The remaining notes are on the crystal's structure and ground state.", "The gap of a halide in r²SCAN+rVV10 is typically 25 to 35% too narrow, by our tests."], "caution": "The crystal's structure or ground state is in some doubt; see the notes after the results.", "structure": {"cell": {"a": 5.844, "b": 6.89, "c": 7.803, "alpha": 89.08, "beta": 95.66, "gamma": 86.58}, "sites": [["Zn", "1a", 0, 0, 0], ["Sn", "1b", 0, 0, 0.5], ["Ge", "2i", 0.4761, 0.4081, 0.77], ["Cl", "2i", 0.203, 0.8188, 0.8066], ["Cl", "2i", 0.1986, 0.3029, 0.9411], ["Cl", "2i", 0.2572, 0.3493, 0.5102], ["Cl", "2i", 0.3131, 0.9113, 0.2477]], "relaxed_in": "r²SCAN+rVV10", "starting_structure": "a calculated one from the Alexandria database"}, "values": {"r²SCAN_gap_without_the_coupling_eV": 3.22, "r²SCAN_gap_with_the_coupling_eV": 3.18, "valence_top_at": "near k = (0, 0.17, 0.29)", "conduction_bottom_at": "near k = (0.13, 0.42, −0.13)", "valence_spin_splitting_meV": 0, "valence_spin_splitting_coefficient_α_eV_Å": 0, "conduction_spin_splitting_meV": 0, "conduction_spin_splitting_coefficient_α_eV_Å": 0}, "ground_state": {"method": "r²SCAN+rVV10", "program": "dft", "energy_above_hull_meV_per_atom": 72, "magnetic_order": "none"}, "notes_on_the_results": {"notes": ["Without the coupling, neither edge is a threefold level that lies clear of the other bands, so no split-off energy is given.", "The remaining notes are on the crystal's structure and ground state.", "The crystal's relaxation moved far from the starting structure."]}, "run_times": {"this_property": ["r²SCAN single point (12 atoms, 32 k-points): 17 s on 4 vCPUs (Intel Xeon).", "r²SCAN single point (12 atoms, 126 k-points): 11 s on 16 vCPUs (Intel Xeon).", "r²SCAN single point with band energies, 3 runs (12 atoms, 32 k-points): from 4 s (bands at 68 k-points) to 12 s (bands at 45 k-points) on 16 vCPUs, summing to 28 s.", "r²SCAN single point with band energies (12 atoms, 32 k-points, bands at 15 k-points): 22 s on 4 vCPUs (Intel Xeon).", "r²SCAN+SOC single point with band energies (12 atoms, 32 k-points, with a search for the band edges over many further k-points): 7 s on 16 vCPUs (AMD EPYC).", "Together these used 15 vCPU-minutes."]}}